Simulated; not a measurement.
{"fragment": "Al(N(CH3)2)F2", "formula": "AlC2H6NF2", "face": "Al₃Ta(110)", "about": "Part of a network of reactions for the thermal atomic layer deposition of Al3Ta on itself. The slab was cut from the crystal at rev-vdW-DF2's lattice (a = 3.846, c = 8.550 Å), and is 8.1 Å thick, with its lowest 57% of atoms held and Al outermost. In rev-vdW-DF2 it had the lowest surface energy of 23 endings of 9 low-index faces that aren't polar, each in its smallest cell, at chemical potentials midway between those of the film's equilibria with its two neighbouring solids. In rev-vdW-DF2's tests of this slab with Cl, CO and an adatom, a finer k-mesh than the energies' moved an energy of adsorption by up to 0.01 eV (0.7%), a wider cell (where the site was the same) by 0.01 eV (0.6%), and more held layers by 0.04 eV (2.3%), where the percentages are of those energies' mean size.", "method": "Plane-wave PAW DFT. rev-vdW-DF2 made the structures and vibrations, from starts that learned potentials proposed, and r²SCAN+rVV10, optB88-vdW and RPBE are single points on those structures. optB88-vdW is close kin to rev-vdW-DF2, so their agreement shows little, and RPBE has no dispersion, so it binds large fragments too weakly. A star marks what is adsorbed. Each fragment is alone in its cell on a clean face, where a film that grows is crowded and rough. Energies are electronic, with no zero-point energy unless they say so. The slab is Al66Ta18, with its lowest 48 atoms held, in a cell of 1.40 nm² by 25 Å, with a dipole correction. Its k-mesh is 2×2 shifted for structures and 3×3 for energies, which are extrapolated from a Gaussian smearing of 0.2 eV. Each energy had a search for lower electronic states. rev-vdW-DF2's also tested for a magnet, and the other methods have spin only where it found one. Free molecules and solids were relaxed in rev-vdW-DF2 too, in cells and meshes of their own, and each method has one cutoff for them and the slab. Atoms count as bonded within 1.22 times the sum of their covalent radii plus 0.1 Å, and hollows of different stacking aren't told apart. Wavenumbers are with the slab held still, so by the reduced mass the stretch of a bond to one of its atoms is too low, by up to about half where that atom is much the lighter.", "search": "The learned potential PET-MAD relaxed 112 starts, which were made by docking it at random sites. It then tried 96 changes to the lowest. Another learned potential relaxed 144 more starts. DFT relaxed 5 of the proposed structures.", "known_errors": ["Against 9 binding energies of H, O and small molecules on Ru, Rh and Ir, derived from measurements, the mean absolute error was 0.33 eV (29% of the mean size) in rev-vdW-DF2, 0.49 (43%) in r²SCAN+rVV10, 0.33 (29%) in optB88-vdW and 0.29 (25%) in RPBE. In rev-vdW-DF2, all of them were too strong. RPBE's error is mostly that of NH₃ and two alkanes, which it binds too weakly or not at all. In rev-vdW-DF2, 7 differences between them of over 0.2 eV (0.61 on average) were 25% off, and 100% had the right sign. So rev-vdW-DF2 missed our pass mark (0.2 eV and 25%, with differences under 50% off and 85% right in sign). Trends between faces are barely tested. No measured case had a halogen, a precursor or a large ligand, or was on Mo or a compound.", "In all 26 whole reactions that were checked against tabulated enthalpies (of metal halides, carbonyls and RuO₄), all four methods put the way from the gaseous precursor to the film too far uphill, by a mean 1.6 to 1.9 eV a molecule (47% to 57% of the mean size). Their spread doesn't show this error, and how it's shared among the steps is unknown.", "A random 75 early fragments were searched again, about three times as hard and from another seed. In rev-vdW-DF2 that found a state over 0.1 eV lower (3% of a mean formation energy) in 6 of them, by at most 0.8 eV. The larger ones among them had had about 50 to 65 starts on PET-MAD, where later ones have 112."], "adsorption_energy_eV": {"reaction": "Al(N(CH3)2)F2(g) → Al(N(CH3)2)F2*", "rev-vdW-DF2": -2.75, "r²SCAN+rVV10": -3.03, "optB88-vdW": -2.77, "RPBE": -1.75, "range": "1.28 eV, 50% of their mean size (0.28 eV without RPBE)", "signs": "agree"}, "formation_energy_eV": {"reaction": "Al(solid) + 2 CH4(g) + NH3(g) + 2 HF(g) → Al(N(CH3)2)F2* + 3.5 H2(g)", "rev-vdW-DF2": -3.73, "r²SCAN+rVV10": -3.82, "optB88-vdW": -4.1, "RPBE": -2.15, "range": "1.95 eV, 57% of their mean size (0.37 eV without RPBE)", "signs": "agree"}, "desorption": {"about": "Whole, by detailed balance with an ideal gas, assuming that every collision sticks with no barrier, on 15 sites a nm². It may react sooner. The adsorbate's atoms vibrate harmonically on a rigid slab, with imaginary modes and those under 50 cm⁻¹ raised to that, which understates the entropy of what is loosely bound.", "°C": [200, 300, 400], "rev-vdW-DF2_zero_point_change_on_adsorbing_eV": 0.02, "free_energy_of_adsorption_at_10_Pa_eV": {"rev-vdW-DF2": [-1.32, -1.03, -0.75], "r²SCAN+rVV10": [-1.6, -1.31, -1.03], "optB88-vdW": [-1.34, -1.06, -0.77], "RPBE": [-0.32, -0.03, 0.25]}, "log10_rate_constant_per_s": {"rev-vdW-DF2": [-10.2, -5.2, -1.8], "r²SCAN+rVV10": [-13.2, -7.7, -3.9], "optB88-vdW": [-10.4, -5.4, -2.0], "RPBE": [0.5, 3.5, 5.7], "range": [13.7, 11.2, 9.6], "range_without_RPBE": [3.0, 2.5, 2.1]}}, "in_rev-vdW-DF2": {"bonded": "Al to 4 Al and 1 Ta; N to 1 Al; F to 1 Al", "bonds_to_the_slab_Å": {"Al1–Ta(s)": [2.77], "Al1–Al(s)": [2.83, 2.84, 3.08, 3.1], "N6–Al(s)": [2.02], "F11–Al(s)": [1.91]}, "own_bonds_Å": {"Al1–N6": 1.97, "C2–N6": 1.48, "N6–C7": 1.48, "Al1–F11": 1.85, "Al1–F12": 1.69}, "bader_charge_e": -0.84, "bader_charges_e": {"Al1": 1.88, "C2": 0.29, "N6": -1.5, "C7": 0.3, "F11": -0.96, "F12": -0.89}, "work_function_eV": {"clean": 4.01, "with_it": 4.01}, "d_band_centre_of_the_bonded_atoms_when_clean_eV": 0.47, "largest_move_of_a_slab_atom_Å": 0.18, "wavenumbers_cm-1": "74 87 89 127 148 171 186 203 220 239 268 277 316 364 453 472 509 742 883 1021 1075 1091 1140 1207 1387 1415 1416 1435 1438 1454 2895 2898 2950 2958 2978 2996", "poses_and_their_eV_above_it_on_the_structures_mesh": [["Al to 4 Al and 1 Ta; N to 1 Al; F to 1 Al", 0.0], ["Al to 2 Al and 1 Ta; N to 1 Al; F to 1 Al", 0.07], ["Al to 2 Al and 1 Ta; N to 1 Al; F to 1 Al", 0.08]], "structure_Å": "Al1 0.00 0.00 1.52; C2 -2.35 1.20 2.77; H3 -2.15 0.78 3.77; H4 -2.91 0.46 2.19; H5 -2.98 2.10 2.89; N6 -1.08 1.54 2.09; C7 -0.33 2.51 2.93; H8 -0.90 3.45 3.04; H9 0.64 2.75 2.46; H10 -0.13 2.08 3.92; F11 -1.08 -1.46 1.89; F12 1.23 -0.16 2.66; Ta(s) 0.19 0.00 -1.24; Al(s) 1.57 -2.13 -0.07; Al(s) -1.25 2.15 0.17; Al(s) -1.24 -2.14 0.11; Al(s) 1.57 2.14 -0.08"}, "run_times": ["a search for a fragment's poses with the learned potential PET-MAD (96 atoms): 522 s on 16 vCPUs (AMD EPYC).", "relaxations with a learned potential, and not DFT (96 atoms): 31 s on one shared H100.", "rev-vdW-DF2 relaxation of a slab, 6 runs (84 to 96 atoms): 35 to 563 s each on 16 vCPUs (AMD EPYC, Intel Xeon).", "rev-vdW-DF2 single point on a slab, with a search for lower electronic states, 4 runs (84 to 96 atoms): 18 to 380 s each on 16 vCPUs (AMD EPYC).", "r²SCAN+rVV10 single point on a slab, with a search for lower electronic states, 2 runs (84 to 96 atoms): 126 to 327 s each on 16 vCPUs (AMD EPYC, Intel Xeon).", "optB88-vdW single point on a slab, with a search for lower electronic states, 2 runs (84 to 96 atoms): 29 to 97 s each on 16 vCPUs (AMD EPYC, Intel Xeon).", "RPBE single point on a slab, with a search for lower electronic states, 2 runs (84 to 96 atoms): 28 to 93 s each on 16 vCPUs (AMD EPYC, Intel Xeon).", "rev-vdW-DF2 force constants of an adsorbate by finite differences in the DFT code, 2 runs (96 atoms): 604 to 1,720 s each on 16 vCPUs (AMD EPYC, Intel Xeon)."]}